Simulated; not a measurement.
{"fragment": "Al(CH3CH(CH3)O)Cl2", "formula": "AlC3H7OCl2", "face": "γ-TiAl(110)", "about": "Part of a network of reactions for the thermal atomic layer deposition of TiAl on itself. The slab was cut from the crystal at rev-vdW-DF2's lattice (a = 2.808, c = 4.064 Å), and is 8.4 Å thick, with its lowest 57% of atoms held and Al outermost. Its indices are those of the usual four-atom cell, whose a is √2 times that one. In rev-vdW-DF2 it had the lowest surface energy, by only 1 to 3%, of 8 endings of 5 low-index faces that aren't polar, each in its smallest cell, at chemical potentials midway between those of the film's equilibria with its two neighbouring solids. In rev-vdW-DF2's tests of this slab with Cl, CO and an adatom, a finer k-mesh than the energies' moved an energy of adsorption by up to 0.02 eV (1.3%), a wider cell (where the site was the same) by 0.02 eV (1.4%), and more held layers by 0.09 eV (6.0%), where the percentages are of those energies' mean size. The film is taken to be this form of the crystal, though it may grow in another, or be amorphous. The clean slab has no moment in rev-vdW-DF2, but r²SCAN+rVV10 has a magnetic state that is 5 meV an atom lower, which isn't used.", "method": "Plane-wave PAW DFT. rev-vdW-DF2 made the structures and vibrations, from starts that learned potentials proposed, and r²SCAN+rVV10, optB88-vdW and RPBE are single points on those structures. optB88-vdW is close kin to rev-vdW-DF2, so their agreement shows little, and RPBE has no dispersion, so it binds large fragments too weakly. A star marks what is adsorbed. Each fragment is alone in its cell on a clean face, where a film that grows is crowded and rough. Energies are electronic, with no zero-point energy unless they say so. The slab is Al48Ti36, with its lowest 48 atoms held, in a cell of 1.37 nm² by 27.5 Å, with a dipole correction. Its k-mesh is 2×2 shifted for structures and 3×3 for energies, which are extrapolated from a Gaussian smearing of 0.2 eV. Each energy had a search for lower electronic states. rev-vdW-DF2's also tested for a magnet, and the other methods have spin only where it found one. Free molecules and solids were relaxed in rev-vdW-DF2 too, in cells and meshes of their own, and each method has one cutoff for them and the slab. Atoms count as bonded within 1.22 times the sum of their covalent radii plus 0.1 Å, and hollows of different stacking aren't told apart. Wavenumbers are with the slab held still, so by the reduced mass the stretch of a bond to one of its atoms is too low, by up to about half where that atom is much the lighter.", "search": "The learned potential PET-MAD relaxed 112 starts, which were made by docking it at random sites. It then tried 96 changes to the lowest. Another learned potential relaxed 144 more starts. DFT relaxed 5 of the proposed structures.", "known_errors": ["Against 9 binding energies of H, O and small molecules on Ru, Rh and Ir, derived from measurements, the mean absolute error was 0.33 eV (29% of the mean size) in rev-vdW-DF2, 0.49 (43%) in r²SCAN+rVV10, 0.33 (29%) in optB88-vdW and 0.29 (25%) in RPBE. In rev-vdW-DF2, all of them were too strong. RPBE's error is mostly that of NH₃ and two alkanes, which it binds too weakly or not at all. In rev-vdW-DF2, 7 differences between them of over 0.2 eV (0.61 on average) were 25% off, and 100% had the right sign. So rev-vdW-DF2 missed our pass mark (0.2 eV and 25%, with differences under 50% off and 85% right in sign). Trends between faces are barely tested. No measured case had a halogen, a precursor or a large ligand, or was on Mo or a compound.", "In all 26 whole reactions that were checked against tabulated enthalpies (of metal halides, carbonyls and RuO₄), all four methods put the way from the gaseous precursor to the film too far uphill, by a mean 1.6 to 1.9 eV a molecule (47% to 57% of the mean size). Their spread doesn't show this error, and how it's shared among the steps is unknown.", "A random 75 early fragments were searched again, about three times as hard and from another seed. In rev-vdW-DF2 that found a state over 0.1 eV lower (3% of a mean formation energy) in 6 of them, by at most 0.8 eV. The larger ones among them had had about 50 to 65 starts on PET-MAD, where later ones have 112."], "first_starts_that_became_something_else_on_PET-MAD": {"Al(CH3CH(CH3)O)Cl* + Cl*": 9, "Al(CH3CH(CH3)O)* + 2 Cl*": 1}, "adsorption_energy_eV": {"reaction": "Al(CH3CH(CH3)O)Cl2(g) → Al(CH3CH(CH3)O)Cl2*", "rev-vdW-DF2": -2.61, "r²SCAN+rVV10": -2.8, "optB88-vdW": -2.67, "RPBE": -1.48, "range": "1.32 eV, 55% of their mean size (0.19 eV without RPBE)", "signs": "agree"}, "formation_energy_eV": {"reaction": "Al(solid) + 3 CH4(g) + H2O(g) + 2 HCl(g) → Al(CH3CH(CH3)O)Cl2* + 4.5 H2(g)", "rev-vdW-DF2": -3.3, "r²SCAN+rVV10": -3.33, "optB88-vdW": -3.69, "RPBE": -1.48, "range": "2.21 eV, 75% of their mean size (0.39 eV without RPBE)", "signs": "agree"}, "desorption": {"about": "Whole, by detailed balance with an ideal gas, assuming that every collision sticks with no barrier, on 15 sites a nm². It may react sooner. The adsorbate's atoms vibrate harmonically on a rigid slab, with imaginary modes and those under 50 cm⁻¹ raised to that, which understates the entropy of what is loosely bound.", "°C": [200, 300, 400], "rev-vdW-DF2_zero_point_change_on_adsorbing_eV": 0.01, "free_energy_of_adsorption_at_10_Pa_eV": {"rev-vdW-DF2": [-1.17, -0.88, -0.6], "r²SCAN+rVV10": [-1.36, -1.07, -0.79], "optB88-vdW": [-1.24, -0.95, -0.66], "RPBE": [-0.04, 0.25, 0.53]}, "log10_rate_constant_per_s": {"rev-vdW-DF2": [-8.7, -4.0, -0.8], "r²SCAN+rVV10": [-10.7, -5.7, -2.2], "optB88-vdW": [-9.4, -4.6, -1.2], "RPBE": [3.4, 5.9, 7.7], "range": [14.1, 11.6, 9.9], "range_without_RPBE": [2.0, 1.7, 1.4]}}, "in_rev-vdW-DF2": {"bonded": "Al to 4 Al and 1 Ti; O to 1 Al; Cl to 1 Al", "bonds_to_the_slab_Å": {"Al1–Ti(s)": [2.76], "Al1–Al(s)": [2.79, 2.86, 2.96, 3.03], "O12–Al(s)": [1.88], "Cl13–Al(s)": [2.4]}, "own_bonds_Å": {"C2–C6": 1.52, "C6–C8": 1.52, "Al1–O12": 1.85, "C6–O12": 1.47, "Al1–Cl13": 2.35, "Al1–Cl14": 2.18}, "bader_charge_e": -1.19, "bader_charges_e": {"Al1": 1.46, "C2": 0.02, "C6": 0.45, "C8": 0.02, "O12": -1.47, "Cl13": -0.88, "Cl14": -0.83}, "work_function_eV": {"clean": 4.29, "with_it": 4.39}, "d_band_centre_of_the_bonded_atoms_when_clean_eV": 1.13, "largest_move_of_a_slab_atom_Å": 0.22, "wavenumbers_cm-1": "33 43 57 62 81 96 98 140 160 168 182 240 266 303 317 398 411 423 439 590 815 903 907 915 1088 1125 1160 1316 1340 1349 1364 1426 1428 1440 1450 2923 2933 2947 2995 3006 3019 3022", "poses_and_their_eV_above_it_on_the_structures_mesh": [["Al to 4 Al and 1 Ti; O to 1 Al; Cl to 1 Al", 0.0], ["Al to 4 Al and 1 Ti; O to 1 Al; Cl to 1 Al", 0.03], ["Al to 4 Al and 1 Ti; O to 1 Al; Cl to 1 Al", 0.09]], "structure_Å": "Al1 0.00 0.00 1.52; C2 -3.29 0.76 3.48; H3 -3.67 0.95 4.49; H4 -3.22 -0.33 3.34; H5 -4.02 1.15 2.76; C6 -1.94 1.42 3.28; H7 -1.21 0.98 3.98; C8 -1.97 2.93 3.46; H9 -0.99 3.37 3.24; H10 -2.25 3.18 4.49; H11 -2.72 3.38 2.79; O12 -1.43 1.09 1.95; Cl13 1.73 1.24 2.51; Cl14 -0.19 -1.63 2.95; Ti(s) 0.06 -0.11 -1.24; Al(s) 2.12 -1.53 -0.02; Al(s) -2.00 -1.53 -0.04; Al(s) 2.14 1.31 0.15; Al(s) -2.06 1.33 0.19"}, "run_times": ["a search for a fragment's poses with the learned potential PET-MAD (98 atoms): 926 s on 16 vCPUs (Intel Xeon).", "relaxations with a learned potential, and not DFT (98 atoms): 19 s on one shared H100.", "rev-vdW-DF2 relaxation of a slab, 6 runs (84 to 98 atoms): 24 to 1,524 s each on 16 vCPUs (AMD EPYC, Intel Xeon).", "rev-vdW-DF2 single point on a slab, with a search for lower electronic states, 3 runs (84 to 98 atoms): 22 to 449 s each on 16 vCPUs (AMD EPYC).", "r²SCAN+rVV10 single point on a slab, with a search for lower electronic states, 2 runs (84 to 98 atoms): 122 to 398 s each on 16 vCPUs (AMD EPYC, Intel Xeon).", "optB88-vdW single point on a slab, with a search for lower electronic states, 2 runs (84 to 98 atoms): 37 to 139 s each on 16 vCPUs (AMD EPYC, Intel Xeon).", "RPBE single point on a slab, with a search for lower electronic states, 2 runs (84 to 98 atoms): 27 to 159 s each on 16 vCPUs (AMD EPYC, Intel Xeon).", "rev-vdW-DF2 force constants of an adsorbate by finite differences in the DFT code, 3 runs (98 atoms): 474 to 1,536 s each on 16 vCPUs (AMD EPYC, Intel Xeon)."]}